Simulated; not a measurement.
{"formula": "Al2CO", "space_group": "Pna2_1", "property": "lattice thermal conductivity", "of": {"temperature_K": 300}, "method": {"name": "the phonons' Boltzmann equation with three-phonon, four-phonon and isotope scattering, and wave-like tunnelling between branches, on forces from r²SCAN", "program": "The DFT code, phono3py 4.13 and FourPhonon 1.3, with our own scripts for the force constants", "known_error": "In our test of r²SCAN near 300 K on 44 crystals that are bonded in three dimensions, it lay typically 13% above single crystals' measured values and 50% above polycrystals', and one in ten was off by a factor of 2."}, "notes": ["The conductivity is a mean over directions, for the perfect lattice as it is at 0 K, whether or not that survives to this temperature.", "The force constants were fitted to the forces in 86 randomly displaced supercells, with Born charges found by perturbation theory with r²SCAN.", "The strongest bonds set the cubic forces' share, which says little of a loosely held atom.", "The carriers' medians are weighted by the heat that each mode carries, and that of the free path needn't be the product of the other two. These medians follow whichever modes still carry the heat, so more scattering can raise them.", "Branches are counted from the lowest at each wavevector.", "The phonons' mesh has 441 wavevectors, and a listed mode's share of the heat is that of all its equivalent wavevectors together. The modes nearest Γ also stand for the longer waves that the mesh misses, so their shares, and those of the lowest frequencies, depend on the mesh.", "Tunnelling between branches is in the conductivity, and is left out of the shares of the heat and of the medians.", "The grains' walls are taken to scatter every phonon. The values by axis within one grain include tunnelling.", "The crystal is taken as perfectly ordered, and any mixing of its elements on one kind of site, as in a solid solution, would usually lower the conductivity, and greatly if their masses differ widely.", "An element's sites are numbered in the order in which the structure lists them.", "Wavevectors q are in the reciprocal axes of the conventional cell.", "The remaining notes are on the crystal's structure and ground state.", "The gap in r²SCAN is typically 20 to 30% too narrow, by our tests."], "values": {"conductivity_W_per_m_K": 32, "conductivity_by_axis_W_per_m_K": {"a": 27, "b": 34, "c": 35}, "isotopically_pure_conductivity_W_per_m_K": 32, "conductivity_in_100_nm_grains_W_per_m_K": 20, "conductivity_by_axis_within_one_100_nm_grain_W_per_m_K": {"a": 17, "b": 21, "c": 22}, "frequency_below_which_heat_is_carried_in_100_nm_grains_cm-1": {"50%": 193, "90%": 352}, "percent_of_heat_by_the_lowest_three_branches_in_100_nm_grains": 48, "lattice_thermal_diffusivity_mm2_per_s": 13, "isochoric_heat_capacity_MJ_per_m3_K": 2.45, "heat_carriers": {"median_free_path_nm": 41, "median_speed_km_per_s": 4.9, "median_lifetime_ps": 8.1, "percent_of_heat_capacity_that_carries_half_the_heat": 2.9}, "frequency_below_which_heat_is_carried_cm-1": {"50%": 152, "90%": 333}, "percent_of_heat_by_frequency_cm-1": {"0 to 50": 8, "50 to 100": 22, "100 to 150": 19, "150 to 200": 16, "200 to 250": 9, "250 to 300": 9, "300 to 350": 9, "350 to 400": 4, "over 400": 3}, "percent_of_heat_by_branch": {"1": 25, "2": 22, "3": 16, "4": 5, "5": 3, "6": 2, "7 to 48": 28}, "modes_that_carry_the_most_heat": [{"branch": 3, "at": "q = (0, 1/7, 0)", "equivalent_wavevectors": 2, "frequency_cm-1": 76, "speed_km_per_s": 9.8, "lifetime_ps": 36, "percent_of_heat": 2.1}, {"branch": 3, "at": "q = (0, 1/7, 1/9)", "equivalent_wavevectors": 4, "frequency_cm-1": 99, "speed_km_per_s": 9.3, "lifetime_ps": 20, "percent_of_heat": 1.8}, {"branch": 1, "at": "q = (0, 0, 1/9)", "equivalent_wavevectors": 2, "frequency_cm-1": 39, "speed_km_per_s": 5.2, "lifetime_ps": 120, "percent_of_heat": 1.8}, {"branch": 2, "at": "q = (0, 1/7, 0)", "equivalent_wavevectors": 2, "frequency_cm-1": 43, "speed_km_per_s": 5.6, "lifetime_ps": 80, "percent_of_heat": 1.5}, {"branch": 2, "at": "q = (0, 0, 1/9)", "equivalent_wavevectors": 2, "frequency_cm-1": 40, "speed_km_per_s": 5.4, "lifetime_ps": 89, "percent_of_heat": 1.5}, {"branch": 2, "at": "q = (1/7, 1/7, 1/9)", "equivalent_wavevectors": 8, "frequency_cm-1": 78, "speed_km_per_s": 5.8, "lifetime_ps": 23, "percent_of_heat": 1.5}, {"branch": 1, "at": "q = (1/7, 0, 1/9)", "equivalent_wavevectors": 4, "frequency_cm-1": 57, "speed_km_per_s": 5.1, "lifetime_ps": 51, "percent_of_heat": 1.5}, {"branch": 3, "at": "q = (0, 0, 1/9)", "equivalent_wavevectors": 2, "frequency_cm-1": 73, "speed_km_per_s": 9.9, "lifetime_ps": 24, "percent_of_heat": 1.4}], "heat_capacity_weighted_anharmonic_linewidth_percent_of_frequency": 0.65, "cubic_forces_at_classical_thermal_displacements_percent_of_harmonic": 13, "four_phonon_percent_of_heat_carrying_phonons_scattering": 6, "tunnelling_percent_of_conductivity": 2}, "structure": {"cell": {"a": 5.603, "b": 6.259, "c": 5.073}, "sites": [["Al", "4a", 0.0771, 0.1336, 0], ["Al", "4a", 0.0805, 0.618, 0.0049], ["C", "4a", 0.1015, 0.6236, 0.3842], ["O", "4a", 0.0795, 0.1239, 0.3819]], "relaxed_in": "r²SCAN", "starting_structure": "a calculated one from the Alexandria database"}, "ground_state": {"method": "r²SCAN", "program": "dft", "energy_above_hull_meV_per_atom": 82, "magnetic_order": "none"}, "notes_on_the_results": {"notes": ["The conductivity would be 7% higher without four-phonon scattering, and 2% lower in the relaxation-time approximation.", "Our own correction for the longest sound waves, which phono3py's mesh samples poorly, gives 10% of the conductivity.", "By the fitted force constants, the lowest optical mode at Γ is 193 cm⁻¹, moving the atoms mostly along b, with 71% of its kinetic energy on Al (42% on Al2 and 29% on Al1), 15% on O and 14% on C; and the lowest mode of the waves that double the cell, at q = (1/2, 0, 0), is 130 cm⁻¹, moving the atoms mostly along b, with 66% of its kinetic energy on Al (39% on Al2 and 27% on Al1), 18% on C and 17% on O. A mode can be low because its atoms are heavy, so these shares needn't show which atom is held most loosely.", "A separate calculation of its harmonic spectrum, by frozen waves, found no imaginary mode at its own wavevectors."]}, "run_times": {"this_property": ["Drawing of randomly displaced supercells: 3 s on 4 vCPUs (AMD EPYC).", "r²SCAN single point, 24 runs: from 9 s (48 atoms, 6 k-points) to 14 s (48 atoms, 2×2×2 k-mesh) on 4 vCPUs (AMD EPYC), summing to 4.5 min.", "r²SCAN single point, 66 runs: from 5 s (80 atoms, 4 k-points) to 12 s (80 atoms, 2×2×2 k-mesh) on 16 vCPUs (AMD EPYC), summing to 8.4 min.", "r²SCAN DFPT permittivity and Born charges with their ground state (16 atoms, 54 k-points, further k-points of its own for the field's response): 12 s on 16 vCPUs (AMD EPYC).", "phono3py and FourPhonon, phonon Boltzmann transport with three-phonon scattering and randomly sampled four-phonon processes, after a fit of force constants to given forces (16 atoms, 441 three-phonon q-points): 3.4 min on 16 vCPUs (AMD EPYC).", "Together these used 3.5 vCPU-hours."]}}